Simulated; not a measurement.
{"formula": "Sc2Ni21B6", "space_group": "Fm-3m", "property": "magnetic ground state among collinear orders", "method": {"name": "r²SCAN", "program": "dft", "known_error": "On metals of V to Ni other than oxides and halides in our tests, it told rightly whether a magnet has a net moment or is an antiferromagnet in 82 of 96, made strong magnets' net moments 14% too large on average, and gave moments to 13 of 22 that have no magnetic order. Its competing phases and elements may have used one too. Put on one zero, their energies agreed within 0.13 meV per atom in nine of ten, but about one magnetic run in fifty ended in another state."}, "notes": ["The moments are spins alone, and a site's is that within a sphere whose radius is about 0.4 of its atom's shortest bond.", "A label such as Ni1 counts that element's sites, in the structure's order.", "Moments that are too large can reverse the polarisation's sign, as they do in iron.", "In our tests r²SCAN made most magnetic metals' net moments too large, a few by over half. A weak moment can be several times too large, and even a large one may not be real."], "caution": "Some of these results are doubtful; see the notes after them.", "values": {"magnetic_order": "ferromagnetic", "kind_of_order_is_decided_in_this_method": true, "net_moment_μB_per_formula_unit": 1.07, "magnetisation_T": 0.044, "site_moments_μB": {"Ni1": 0.42, "Ni3": 0.07}, "spin_polarisation_at_fermi_level_percent": -13, "list_of_orders": [{"order": "parallel spins", "energy_meV_per_magnetic_atom": 0}, {"order": "spins opposed in half of the Ni1–Ni1 pairs at 7.40 Å (0.3 μB on Ni)", "energy_meV_per_magnetic_atom": 2.8}, {"order": "no moments", "energy_meV_per_magnetic_atom": 4.8}]}, "structure": {"cell": {"a": 10.463}, "sites": [["Sc", "8c", 0.25, 0.25, 0.25], ["Ni", "4a", 0, 0, 0], ["Ni", "32f", 0.3854, 0.3854, 0.3854], ["Ni", "48h", 0, 0.1691, 0.1691], ["B", "24e", 0.2708, 0, 0]], "relaxed_in": "r²SCAN", "starting_structure": "a measured one from the Crystallography Open Database"}, "ground_state": {"method": "r²SCAN", "program": "dft", "energy_above_hull_meV_per_atom": 0}, "notes_on_the_results": {"notes": ["By their coarse meshes of k-points, the list's energies can be several meV off.", "The polarisation is averaged over about 0.1 eV, and is negative since it favours the minority spin.", "DFT often gives a metal weak moments that the real one lacks, so this one's may not be real.", "This is the lowest state found from four collinear starts. The list's distances and energies, per magnetic atom, are from rougher runs with fewer k-points, on the structure relaxed from parallel spins. With the full k-points, and relaxed only where that promised a gain, the best other state lies 5.4 meV per magnetic atom higher. The atoms that count as magnetic here are 5% of the Ni."]}}